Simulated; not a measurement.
{"property": "capture of carriers at a defect's level", "host": "α-Al₂O₃", "formula": "Al2O3", "space_group": "R-3c", "defect": "Ca on a site of Al next to Zr on a site of Al", "symbol": "Ca_Al–Zr_Al", "level": "(+1/0)", "series": ["Capture at the levels of Ca_Al–Zr_Al in α-Al₂O₃", "Capture at the (+1/0) level of Ca_Al in α-Al₂O₃, alone and with a neighbouring defect", "Capture at the (+1/0) level of Zr_Al in α-Al₂O₃, alone and with a neighbouring defect"], "method": "Every value is calculated by DFT, and not measured, in our plane-wave PAW DFT code. Each is under its method's name: the screened hybrid HSE06; DD-r²SCAN, which is r²SCAN with a share of 1/ε∞ = 0.322 of unscreened exact exchange; the middle-range hybrid HISS; or plain r²SCAN, whose gap is too narrow. The cell has 190 sites, on r²SCAN's lattice, with one mean-value k-point and smooth cutoffs centred on 510 eV (HSE06 and HISS) and 540 eV (DD-r²SCAN and r²SCAN). Each charge's start came from a search of many sites, shapes and spins in r²SCAN and HSE06, on an earlier build. HSE06 relaxed those starts. To find two states that a downhill path joins, one charge's structure is then given the other charge and relaxed. Each method relaxed both states at those spins, and followed each along the line through the minima, with closed shells kept unpolarised. Lower electronic states were searched for at both minima's structures, and not at the other points. The points take a looser SCF tolerance than the default, which moved a test's energy by under 0.2 meV. Where the carrier leaves its orbital on the defect, the difference of the two curves is extended as a straight line. Levels have Kumagai and Oba's correction (Phys. Rev. B 89, 195205), and count from that method's own band edges. The ions beyond the cell are added, as a second vibration that a point charge displaces, to the relaxation energies, Huang–Rhys factors, light, barriers and cross-sections. Cross-sections follow Alkauskas, Yan and Van de Walle (Phys. Rev. B 90, 075202), on each method's anharmonic curves. All take HSE06's electron–phonon coupling with the bands within 26 meV of the edge, uncorrected for the cell's charge, and a point charge's Sommerfeld factor at HSE06's harmonic mean mass. That analysis is by our own code. There is no spin–orbit coupling, dispersion term, vibrational entropy or narrowing of the gap by vibrations.", "lab_check": {"result": "This kind missed most of the marks that were set before it was compared with measurements. Only its levels passed. The figures are HSE06's, mostly for Si, Ge and GaN, and no gate oxide or silicon nitride was checked.", "levels": "Passed in HSE06 and DD-r²SCAN, and missed in the other two. 55 of 57 were found, and missed by 0.13 eV on average (10% of the gap), and by up to 0.67. DD-r²SCAN's missed by 0.13, HISS's by 0.18 and r²SCAN's by 0.28. Differences within a host missed by 0.14 eV, which is 90% of their mean size, though those over 0.2 eV had the right sign in 93% of pairs. The only three in oxides (Ga₂O₃ and ZnO) were all about 0.4 eV too shallow (34 to 71% of their depth). HSE06's gaps of GaN and AlN are 8% too narrow, and the other hybrids' 5 to 16% too wide. Oxides' gaps may be further off.", "relaxation_energies": "Missed. 20 were too large by 0.17 eV on average (53% of the measured mean), as an offset and not a factor, and the other hybrids' were larger still. In GaN about 0.07 eV of that comes from how the measured ones are defined. Changes within a host were good to 28%, and those over 0.1 eV had the right sign in 96% of pairs. Ten phonon energies were 37% too low, largely as they leave out the ions beyond the cell.", "light": "Missed. All 16 energies were too low, by 0.45 eV on average (17%; DD-r²SCAN's missed by 12% and HISS's by 11%) and by up to 1.3 in ZnO, though changes over 0.2 eV within a host all had the right sign. Ten widths in GaN were within 11% on average, but their order was unreliable.", "cross_sections": "Missed badly. 30 of 44 got a value. The 16 that release under three times their relaxation energy were off by a median factor of 10, and by up to 10⁵. The other 14 were off by a median factor of about 6,000, and by up to 10¹⁰ or more, nearly all too low, as were all 7 at attractive centres.", "barriers": "Missed. The cross-sections' own had a value for only 11, which missed by 0.02 eV on average, or as much as their size. Of the 16 classical barriers on the curves, 8 were under 0.1 eV, and the rest were 0.12 to 2.3 eV. So a high barrier or a small cross-section here doesn't show that the real capture is slow."}, "known_error": "A random sample, of 69 levels of 25 defects, was repeated in HSE06 in a cell about twice as large, at one k-point. In gaps over 2 eV the levels moved by 0.3% of the gap on average, the relaxation energies by 1.5% of their mean and the barriers by 5% of theirs. In narrower gaps those were 1.3%, 7% and 27%, the last mostly in a few cases. Cross-sections typically moved under twofold, but at worst by over 10⁵ (in Ge). By the later, fuller set of those repeats, about one in nine distances between the minima, and one in seven Huang–Rhys factors, moved by 10% or more. Searching 26 crossings in all coordinates changed their barriers by about 20% of their mean, and lowered 5 by over 0.1 eV. In a small cell, VASP's HSE06 repeated 172 sums of the two relaxation energies to 0.3% of their mean in the wider gaps, and to 0.5% in the narrower. In one more it ended in another electronic state, and was 55% higher. A barrier that rests on an extended curve is rough. Searching 61 defects again, with three times the random moves, found a lower state at 7 of their 183 stable charges (4%).", "definitions": "Q is the mass-weighted distance along the straight line from the higher charge's minimum (x = 0) to the lower's (x = 1). A charge's relaxation energy is its energy at the other's structure above its own minimum. Its phonon energy is from the cell's curvature along Q about that minimum, and its Huang–Rhys factor counts the phonons in its relaxation. A barrier on the curves is the least classical energy at which the two states meet, with the carrier at its band's edge. Tunnelling or a crossing off the line can make a real activation energy far lower, and a repulsive centre's field adds to it. Marcus's is (released − λ)²/4λ, for the mean relaxation energy λ, where the two are within twofold. A capture is inverted if it releases more than the final charge's relaxation energy. Light's energies are vertical ones, between the level and that band's edge. They're given where they lie in the gap and both charges keep the carrier on the defect, and don't show that it glows. A width is at half height, for a Gaussian. It takes one vibration along the line for all those in the cell, and so is narrower than they would give wherever soft and stiff ones both take part. A cross-section is for direct capture by many phonons alone, into one final structure, and is the coefficient over √(3kT/m), with the density-of-states mass. It leaves out capture through excited or hydrogen-like states, other vibrations, Auger capture and light, so a real one can be far larger. The carrier is taken to be in its band, though many oxides trap holes by themselves. A host's atom between the sites, with an empty site beside it, has sometimes just swung aside by about 1 Å, with its bonds whole. A small v is a vacancy.", "notes_with_values_in_HSE06_unless_they_name_another_method": ["Some of these results are doubtful; see the notes after them."], "band_gap_eV": {"HSE06": 8.11, "DD-r²SCAN": 10.15, "HISS": 9.45, "r²SCAN": 7.15}, "level_above_valence_band_eV": {"HSE06": 0.69, "DD-r²SCAN": 1.63, "HISS": 1.09, "r²SCAN": 0.1}, "distance_between_the_minima_u½Å": {"HSE06": 1.75, "DD-r²SCAN": 1.98, "HISS": 1.87, "r²SCAN": 1.45}, "longest_move_of_an_atom_Å": {"HSE06": 0.17, "DD-r²SCAN": 0.2, "HISS": 0.19, "r²SCAN": 0.13}, "part_of_each_relaxation_energy_from_ions_beyond_the_cell_eV": 0.39, "states": [{"charge": 1, "net_spin_μB": 1, "structure_in_HSE06": "One Ca lies 0.40 Å from a 6-fold site of Al, with 6 O at 2.06 to 2.40 Å. One Zr lies on a 6-fold site of Al, with 6 O at 2.00 to 2.09 Å. Those two atoms are 3.06 Å apart.", "relaxation_is_a_rough_one_from_an_extended_curve_in": "HSE06 and r²SCAN", "relaxation_energy_eV": {"HSE06": 1.19, "DD-r²SCAN": 1.47, "HISS": 1.44, "r²SCAN": 0.74}, "phonon_energy_meV": {"HSE06": 52, "DD-r²SCAN": 51, "HISS": 54, "r²SCAN": 39}, "Huang_Rhys_factor": {"HSE06": 19.0, "DD-r²SCAN": 25.0, "HISS": 23.0, "r²SCAN": 13.0}}, {"charge": 0, "net_spin_μB": 0, "structure_in_HSE06": "One Ca lies 0.36 Å from a 6-fold site of Al, with 6 O at 2.06 to 2.35 Å. One Zr lies on a 6-fold site of Al, with 6 O at 2.01 to 2.08 Å. Those two atoms are 3.02 Å apart.", "relaxation_energy_eV": {"HSE06": 1.7, "DD-r²SCAN": 1.9, "HISS": 1.93, "r²SCAN": 1.24}, "phonon_energy_meV": {"HSE06": 61, "DD-r²SCAN": 59, "HISS": 62, "r²SCAN": 59}, "Huang_Rhys_factor": {"HSE06": 25.0, "DD-r²SCAN": 29.0, "HISS": 28.0, "r²SCAN": 18.0}}], "electron_capture": {"reaction": "Ca_Al–Zr_Al(+1) + e⁻ → Ca_Al–Zr_Al(0)", "centre": "attractive", "energy_released_eV": {"HSE06": 7.42, "DD-r²SCAN": 8.52, "HISS": 8.35, "r²SCAN": 7.05}, "barrier_on_the_curves_eV": {"HSE06": "over 2.5", "DD-r²SCAN": "over 2.5", "HISS": "over 2.5", "r²SCAN": "over 2.5"}, "Marcus's_barrier_eV": {"HSE06": "over 2.5", "DD-r²SCAN": "over 2.5", "HISS": "over 2.5", "r²SCAN": "over 2.5"}, "emitted_light_eV": {"HSE06": 5.72, "DD-r²SCAN": 6.61, "HISS": 6.43, "r²SCAN": 5.81}, "its_width_at_0_K_eV": {"HSE06": 0.85, "DD-r²SCAN": 0.86, "HISS": 0.89, "r²SCAN": 0.79}, "absorbed_light_that_frees_the_carrier_eV": {"DD-r²SCAN": 9.99}, "doubts_on_the_cross_section": "In HSE06 the capture releases over three times its relaxation energy, where one vibration gives far too little, and other routes usually take over. An attractive centre often captures much faster through its hydrogen-like states.", "direct_multiphonon_cross_section_at_300_K_cm²": {"HSE06": "under 1e-24", "DD-r²SCAN": "under 1e-24", "HISS": "under 1e-24", "r²SCAN": "under 1e-24"}, "in_HSE06": {"coupling_eV_per_u½Å": 0.016, "coupling_taken_at": "Ca_Al–Zr_Al(+1)", "Sommerfeld_factor_at_300_K": 10.0}}, "hole_capture": {"reaction": "Ca_Al–Zr_Al(0) + h⁺ → Ca_Al–Zr_Al(+1)", "centre": "neutral", "energy_released_eV": {"HSE06": 0.69, "DD-r²SCAN": 1.63, "HISS": 1.09, "r²SCAN": 0.1}, "barrier_rests_on_an_extended_curve_in": "HSE06, DD-r²SCAN, HISS and r²SCAN", "barrier_on_the_curves_eV": {"HSE06": 0.07, "DD-r²SCAN": 0.01, "HISS": 0.04}, "Marcus's_barrier_eV": {"HSE06": 0.1, "DD-r²SCAN": 0.0, "HISS": 0.05, "r²SCAN": 0.2}, "emitted_light_eV": {"DD-r²SCAN": 0.16}, "absorbed_light_that_frees_the_carrier_eV": {"HSE06": 2.39, "DD-r²SCAN": 3.54, "HISS": 3.02, "r²SCAN": 1.34}, "doubts_on_the_cross_section": "The coupling along the line is very weak, as it is where symmetry forbids it, so other vibrations, or a band just past the edge, may carry the capture.", "direct_multiphonon_cross_section_at_300_K_cm²": {"HSE06": 6.8e-18, "DD-r²SCAN": 5e-17, "HISS": 1.6e-17, "r²SCAN": 3.1e-19}, "its_range_among_the_hybrids_in_decades": 0.9, "in_HSE06": {"coupling_eV_per_u½Å": 0.0023, "coupling_taken_at": "Ca_Al–Zr_Al(+1)", "Sommerfeld_factor_at_300_K": 1.0, "coefficient_at_300_K_cm³_per_s": 5.4e-11, "cross_section_cm²": {"150 K": 8.5e-18, "450 K": 6.6e-18}, "its_activation_energy_near_300_K_eV": 0.0}}, "agreement_between_methods": {"the_level_lies": {"in the gap's lower half": "HSE06, DD-r²SCAN, HISS and r²SCAN"}, "the_lower_barrier_on_the_curves_is": {"the hole's": "HSE06, DD-r²SCAN, HISS and r²SCAN"}, "the_electron's_capture_is": {"inverted": "HSE06, DD-r²SCAN, HISS and r²SCAN"}, "the_hole's_capture_is": {"not inverted": "HSE06, HISS and r²SCAN", "inverted": "DD-r²SCAN"}, "range_of_λ_among_the_hybrids_as_percent_of_its_mean": 15}, "atoms_in_HSE06": {"orbital_that_takes_the_carrier": "By Löwdin's projections at x = 0.5 and one k-point, which can make like atoms differ, it has 40% on O9 (mostly p) and 36% on O12 (mostly p), and 11% on the half of the atoms that is furthest from the defect.", "bonds_and_near_distances_that_change_most_Å_from_+1_to_0": ["O9–O12 2.12 → 2.35", "Al2–O12 2.186 → 2.023", "O12–Al4 1.950 → 1.803", "O10–Ca1 2.978 → 3.072", "Al2–O11 1.805 → 1.891", "O9–Al1 1.877 → 1.793", "Al3–O14 1.890 → 1.971"], "columns": "atom | place at x = 0, in Å from the defect's middle | move to x = 1, in Å | moments at x = 0 and 1, in μB | Bader charges likewise", "nearest_atoms": ["Ca1 | -0.03 0.04 -1.53 | 0.05 -0.07 0.03 | 0.02 0.00 | 1.55 1.53", "Zr1 | 0.03 -0.04 1.53 | -0.01 0.00 -0.01 | 0.00 0.00 | 2.72 2.71", "O1 | 1.83 -0.14 2.41 | -0.01 -0.01 0.00 | 0.00 0.00 | -1.60 -1.61", "O2 | -0.98 -1.53 2.41 | 0.00 0.00 0.00 | 0.00 0.00 | -1.61 -1.61", "O3 | -0.78 1.58 2.41 | 0.00 0.01 0.00 | 0.00 0.00 | -1.61 -1.61", "O4 | 1.98 0.09 -2.01 | 0.03 0.01 -0.01 | 0.00 0.00 | -1.67 -1.67", "O5 | -0.84 -1.79 -2.02 | -0.02 -0.03 0.00 | 0.00 0.00 | -1.67 -1.67", "O6 | 0.83 -1.40 0.19 | 0.00 -0.03 0.02 | 0.00 0.00 | -1.58 -1.58", "O7 | 0.79 1.38 0.20 | 0.02 -0.01 0.02 | 0.00 0.00 | -1.59 -1.58", "O8 | -1.60 -0.04 0.21 | 0.00 0.00 0.00 | 0.00 0.00 | -1.59 -1.58", "O9 | -1.23 1.73 -2.03 | 0.14 -0.10 0.01 | 0.40 0.00 | -1.34 -1.67", "O10 | 0.71 1.43 -4.05 | 0.03 0.01 -0.04 | 0.01 0.00 | -1.71 -1.73", "O11 | -1.59 -0.16 -4.09 | -0.03 0.02 0.00 | 0.00 0.00 | -1.73 -1.73", "Al1 | 0.03 2.84 -2.88 | -0.01 -0.06 0.04 | 0.01 0.00 | 2.59 2.59", "Al2 | -2.39 1.31 -3.42 | 0.01 0.09 0.12 | 0.01 0.00 | 2.58 2.59", "O12 | -3.12 2.67 -1.88 | -0.08 -0.01 -0.07 | 0.45 0.00 | -1.32 -1.72", "O13 | 3.94 1.40 -1.95 | 0.02 0.00 0.00 | 0.00 0.00 | -1.72 -1.72", "Al3 | -2.33 4.17 -1.08 | -0.05 -0.07 -0.06 | 0.01 0.00 | 2.59 2.59", "Al4 | -4.80 2.73 -2.87 | 0.02 0.01 0.06 | 0.01 0.00 | 2.59 2.59", "O14 | -1.61 5.37 0.19 | -0.02 -0.01 -0.01 | 0.00 0.00 | -1.73 -1.72"]}, "curves_in_HSE06": {"columns": "x | Q in u½Å | the cell's energy in eV above its own minimum, of Ca_Al–Zr_Al(+1) | of Ca_Al–Zr_Al(0). Brackets mark a point that the curve leaves out, as one charge's electrons are changing their state there or before it, and a dash one that wasn't obtained.", "points": ["-1.55 | -2.72 | 2.609 | 8.328", "-1.15 | -2.02 | 1.407 | 5.939", "-0.77 | -1.34 | 0.608 | 4.014", "-0.39 | -0.68 | 0.152 | 2.494", "0.00 | 0.00 | 0.000 | 1.307", "0.25 | 0.44 | 0.060 | 0.740", "0.50 | 0.87 | 0.227 | 0.332", "0.75 | 1.31 | 0.466 | 0.084", "1.00 | 1.75 | (0.654) | 0.000", "1.32 | 2.32 | (0.814) | 0.144", "1.66 | 2.90 | – | 0.607", "1.99 | 3.49 | – | 1.409", "2.34 | 4.09 | – | 2.611"]}, "host_crystal": {"primitive_cell_Å": ["-4.7596 0.0000 0.0000", "2.3798 -4.1219 0.0000", "-2.3798 1.3740 4.3321"], "supercell_matrix": [[-2, -3, -1], [0, 2, -1], [3, 0, -1]], "nearest_image_Å": 12.7, "means_over_directions_in_r²SCAN": {"optical_permittivity": 3.1, "static_permittivity": 10.1, "mean_longitudinal_optical_phonon_meV": 108}, "masses_of_one_band_and_valley_in_HSE06": {"electron": {"density_of_states": 0.38, "harmonic_mean": 0.38}, "hole": {"density_of_states": 2.1, "harmonic_mean": 0.9}}}, "notes_on_the_results": {"notes_with_values_in_HSE06_unless_they_name_another_method": ["In HISS the carrier changes its orbital on the defect between the minima. The curves keep to one orbital, so barriers beyond that change are less sure."]}, "run_times": ["HSE06 relaxation and search for lower electronic states in our DFT code, 3 runs (190 atoms): 18 to 36 s each on one H100.", "HSE06 in our DFT code: both charges' relaxations, the points of both curves, and the searches for lower electronic states (190 atoms): 173 s on one H100.", "HSE06 relaxation of the perfect supercell, and band edges in the primitive cell, in our DFT code (190 atoms): 22 s on one H200.", "HSE06 electron–phonon couplings with the band edges in our DFT code (190 atoms): 120 s on one H100.", "DD-r²SCAN in our DFT code: both charges' relaxations, the points of both curves, and the searches for lower electronic states (190 atoms): 212 s on one H100.", "DD-r²SCAN relaxation of the perfect supercell, and band edges in the primitive cell, in our DFT code (190 atoms): 14 s on one H200.", "HISS in our DFT code: both charges' relaxations, the points of both curves, and the searches for lower electronic states (190 atoms): 219 s on one H100.", "HISS relaxation of the perfect supercell, and band edges in the primitive cell, in our DFT code (190 atoms): 28 s on one H200.", "r²SCAN in our DFT code: both charges' relaxations, the points of both curves, and the searches for lower electronic states (190 atoms): 652 s on 32 vCPUs (AMD EPYC 9755).", "r²SCAN relaxation of the perfect supercell, and band edges in the primitive cell, in our DFT code (190 atoms): 12 s on 32 vCPUs (AMD EPYC)."]}